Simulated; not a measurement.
{"formula": "Bi3BS6", "space_group": "Cmc2_1", "property": "spin–orbit splittings at the band edges", "method": {"name": "r²SCAN with spin–orbit coupling", "program": "dft", "known_error": "In our tests on 11 semiconductors with no atom heavier than tellurium, r²SCAN's split-off energies were typically 5% under the measured ones (in Carrier and Wei, arXiv:cond-mat/0403409), while its gaps are usually too narrow, and its spin splittings have had only one test against measurement (Sakano et al., arXiv:1205.3005)."}, "notes": ["The bands, and so the gap, were made self-consistent with spin–orbit coupling, with no atom moved.", "Coordinates of k are in the reciprocal axes of the conventional cell.", "The remaining notes are on the crystal's structure and ground state.", "Without spin–orbit coupling, the gap in r²SCAN of a compound of Pb, Bi or Po can be far wider than the real one, as it is in PbTe and Bi₂Te₃.", "With spin–orbit coupling a gap in r²SCAN is usually too narrow, so it needn't be nearer the real one than the gap without."], "values": {"r²SCAN_gap_without_the_coupling_eV": 1.58, "r²SCAN_gap_with_the_coupling_eV": 1.15, "valence_top_at": "near k = (0, 0.67, 0)", "conduction_bottom_at": "near k = (0.65, 0, 0.2)", "valence_spin_splitting_meV": 16, "valence_spin_splitting_coefficient_α_eV_Å": 0.1, "conduction_spin_splitting_meV": 320}, "structure": {"cell": {"a": 10.808, "b": 13.447, "c": 6.423}, "sites": [["Bi", "4a", 0, 0.1059, 0], ["Bi", "8b", 0.1842, 0.3932, 0.0679], ["B", "4a", 0, 0.3053, 0.6242], ["S", "4a", 0, 0.2889, 0.3272], ["S", "4a", 0, 0.44, 0.734], ["S", "8b", 0.1474, 0.2451, 0.7522], ["S", "8b", 0.16, 0.0232, 0.2939]], "relaxed_in": "r²SCAN", "starting_structure": "a calculated one from the Alexandria database"}, "ground_state": {"method": "r²SCAN", "program": "dft", "energy_above_hull_meV_per_atom": 73, "magnetic_order": "none"}, "notes_on_the_results": {"notes": ["Without the coupling, neither edge is a threefold level that lies clear of the other bands, so no split-off energy is given.", "Spins at the valence edge: the band's two branches lie 16 meV apart. The edge lies 0.156 Å⁻¹ from the zone-boundary point k = (0, 1, 0), where time reversal makes them meet, and 5.3 meV higher than the band there. Near that point they part by 2αk, with a linear coefficient α of 0.10 eV Å along [1 0 0], under 0.05 along [0 1 0], and next to nothing at right angles to both. The edge was found in a direction in which α is under 0.05 eV Å. The spins turn the opposite way to k as k goes round the point, in Dresselhaus's pattern. Their component along any one axis makes up at most 81% of their squared length, with each direction of k weighted by its splitting squared. Rashba's pattern makes up 11% of the spins' squared length, with the same weights.", "Spins at the conduction edge: the band's two branches lie 316 meV apart, with their spins along [0 1 0]. The edge is a valley away from the k-points at which time reversal makes them meet, so it has no linear coefficient. Of such points the band comes nearest to the edge at the zone-boundary point k = (0, 1, 0), 66 meV higher, near which its branches part by 2αk, with α of 0.81 eV Å along [1 0 0], 0.56 along [0 1 0], and next to nothing at right angles to both."]}, "run_times": {"this_property": ["r²SCAN+SOC single point with band energies (20 atoms, 24 k-points, with a search for the band edges over many further k-points): 81 s on 16 vCPUs (AMD EPYC)."]}}